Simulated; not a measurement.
{"formula": "NaNiO2", "space_group": "C2/m", "property": "the elastic constants, and the bulk, shear and Young's moduli, in a hybrid", "method": {"name": "small strains in a hybrid, starting from the crystal as relaxed in r²SCANh", "program": "dft", "run_in": "r²SCANh", "as_run": ["The DFT code strained the relaxed crystal in r²SCANh. Its stresses aren't corrected for its coarse k-mesh, since we make no such correction for a magnetic insulator."], "by_quantity": ["bulk modulus: r²SCANh, Hill's mean"], "in_general": "The crystal is strained slightly along each independent direction, in the hybrid that relaxed it and its own magnetic order. Each cell's atoms are relaxed on a coarse k-mesh, and r²SCAN's change of stress on a fine one corrects for that, except in a magnetic or correlated insulator, or where a strain nearly closes r²SCAN's gap. The moduli are Hill's means at 0 K. The DFT code relaxes the crystal and each strained cell's atoms, and gives the stresses. Our own scripts combine them and fit the constants."}, "notes": ["The DFT code strained the relaxed crystal in r²SCANh. Its stresses aren't corrected for its coarse k-mesh, since we make no such correction for a magnetic insulator."], "values": {"bulk_modulus_in_GPa": 134, "shear_modulus_in_GPa": 86, "Young's_modulus_in_GPa": 213}, "structure": {"cell": {"a": 5.318, "b": 2.807, "c": 5.553, "beta": 110.87}, "sites": [["Na", "2a", 0, 0, 0], ["Ni", "2d", 0, 0.5, 0.5], ["O", "4i", 0.2126, 0, 0.6964]], "relaxed_in": "r²SCANh", "starting_structure": "a measured one from the Crystallography Open Database"}, "notes_on_the_results": {"notes": ["Elastic constants in GPa (atoms relaxed under strains of about 1%, x along a and y in the plane of a and b): C₁₁ = 229, C₁₂ = 77.9, C₁₃ = 61.8, C₂₂ = 366, C₂₃ = 73.5, C₃₃ = 226, C₄₄ = 74.8, C₅₅ = 76.3, C₆₆ = 94.4, C₁₅ = 1.3, C₂₅ = 23.4, C₃₅ = 11.4, C₄₆ = 23.1.", "A polycrystal, by Hill's mean: bulk modulus 134 GPa, shear modulus 86.2 GPa, Young's modulus 213 GPa, Poisson's ratio 0.24."]}, "run_times": {"this_calculation": ["r²SCANh relaxation in a fixed cell for the elastic constants, 9 runs (16 atoms, 56 k-points, spin-polarised): from 31 s to 1.7 min (both of those: 4 steps) on 16 vCPUs, summing to 8.1 min."]}}